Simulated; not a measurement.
{"material": "amorphous SiO₂/largely crystalline HfO₂ with an oxide layer of 50% Lu and 50% Pa", "family": "dipole layers between amorphous silica and largely crystalline hafnia", "design": {"dopant": "Lu", "codopant": "Pa", "share": 50}, "added_cations_1e14_per_cm2": {"Lu": 3.63, "Pa": 3.63}, "method": "Learned potentials made this structure. NEP89 quenched the two films, and PET-MAD relaxed them, and then, with every mass set to 25 u, melted the middle of the stack at 5000 K, held it at 3200 K for 4.5 ps, cooled it to 1400 K in 9 ps and then to 100 K, and relaxed it. r²SCAN at 500 eV (PAW, Γ point, dipole correction) then relaxed it for up to 12 steps, towards 0.12 eV/Å. Atoms tagged 0 stayed where the potentials put them, and those tagged 2 moved as one body. The undoped stacks' and crystalline oxides' values were calculated beforehand in the DFT code, with the same PAW files. A threshold shift is the vacuum step of a blank, which is the same stack with a layer of HfO₂, less this stack's.", "check_against_measurements": "This method missed its check: for six elements, differences between mean shifts were 0.32 V off, where 0.25 was allowed and predicting no change gives 0.44. That supports a large change's direction, and not its size. The other quantities are unchecked. No measured shift was compared for Lu. No measured shift was compared for Pa.", "limits": "There is no silicon channel, gate metal or fixed charge, and the layer was put at the interface by hand. The potentials have no explicit long-range electrostatics. PET-MAD's energies favour large dipoles more than r²SCAN's do, so it probably exaggerates differences between layers. The slab's free faces can set its gap. The melt's height is fixed by an assumed volume for each oxide, which the added thickness mostly repeats.", "note": "This is one small glass. Its step scatters from glass to glass by 0.6 to 1.2 V, depending on the layer, so only the mean of many is a prediction. A state's shares are as the DFT code divides it among the atoms, and another division would give other shares.", "zero_of_the_shifts": "The blank only adds HfO₂ to HfO₂, which should shift nothing, yet its vacuum step lies 0.26 ± 0.05 V from that of the stack with no layer, for an unknown cause. So the zero of these shifts is unsure by about that much, and those from the blank were mostly more negative than the measured ones.", "threshold_shift_of_all_cells_V": {"mean": 0.011, "standard_error": 0.061, "cells": 128, "mean_from_the_stack_with_no_layer": 0.276}, "r2SCAN": {"vacuum_step_hafnia_less_silica_eV": -0.802, "slab_gap_eV": 3.058, "highest_filled_state_shares": {"O": 0.75, "Si": 0.0, "Hf": 0.0, "Pa": 0.21, "Lu": 0.04}, "lowest_empty_state_shares": {"O": 0.1, "Si": 0.0, "Hf": 0.01, "Pa": 0.88, "Lu": 0.0}, "threshold_shift_V": -0.858, "largest_force_left_eV_per_angstrom": 0.096, "dopants": {"Lu": {"effective_coordination_number": 4.94, "oxygen_bond_angstrom": 2.174, "share_of_its_oxygens_on_Si": 0.39, "share_of_its_oxygens_on_Hf": 0.39}, "Pa": {"effective_coordination_number": 4.95, "oxygen_bond_angstrom": 2.147, "share_of_its_oxygens_on_Si": 0.16, "share_of_its_oxygens_on_Hf": 0.53}}, "Si_O_Si_bridges": 44, "oxygens_on_one_Si": 8, "O_O_bonds": 0}, "structure_from_the_learned_potentials": {"cell_angstrom": [10.5, 10.5, 30.0], "elements": "O O O O O O Si O O O O Si O Si O O O O O O Si Si O O O Si O O Si Si O O Si O O O Si Si O O O Si O Si O Si O O O O O Si Si Si O O Si Si O Si O Si O Si O O O Si O O O Si O Hf Hf O O Hf O Hf Hf O O Hf O O Hf O O O O O Hf Hf Hf O O O O O O Hf O Hf O O O Hf O Hf O Hf Hf Hf O O Hf O O O O O O Hf O O O O O O O O Hf O O O Hf Hf O O Hf Hf O O O Pa O O O O Pa O Lu O O O O O Lu O Pa Lu O Lu O O Pa O", "tags": "011100101001001010101011100101000010110010110100011001110010010011011101122211221122222221111111222122221222111221111121211112221121122121222111111111111111111111111111", "positions_angstrom": [[5.513, 0.102, 5.759], [9.566, 0.696, 10.01], [9.928, 6.606, 12.284], [5.846, 7.133, 10.773], [1.048, 9.253, 6.523], [4.401, 6.578, 8.648], [4.338, 3.577, 9.924], [0.268, 1.223, 5.718], [5.459, 0.279, 12.261], [9.171, 1.807, 7.704], [7.974, 6.078, 5.59], [1.956, 1.091, 12.157], [6.774, 4.021, 6.568], [9.333, 6.546, 8.332], [8.969, 8.897, 11.008], [2.059, 8.61, 8.836], [9.61, 9.732, 14.517], [5.366, 3.629, 8.65], [9.472, 6.66, 9.893], [2.837, 3.448, 9.21], [4.953, 7.755, 9.565], [8.251, 4.642, 6.369], [4.318, 4.964, 10.788], [6.496, 5.156, 12.392], [7.24, 8.158, 13.228], [6.03, 10.327, 8.773], [4.247, 4.987, 6.605], [6.934, 10.467, 10.176], [10.263, 1.562, 8.857], [2.24, 8.96, 10.384], [8.074, 7.434, 7.777], [4.642, 2.486, 6.351], [9.298, 1.867, 6.084], [9.106, 3.44, 5.647], [8.563, 0.549, 12.392], [2.879, 0.58, 6.258], [4.834, 1.702, 12.528], [0.559, 5.361, 12.418], [4.71, 0.629, 8.233], [7.489, 8.835, 5.663], [0.717, 0.684, 13.098], [4.408, 0.924, 6.643], [1.046, 8.109, 11.068], [9.663, 0.588, 13.643], [7.22, 0.104, 7.72], [3.092, 6.633, 13.894], [5.75, 8.758, 8.536], [9.016, 5.047, 7.758], [2.831, 7.26, 6.702], [1.634, 2.44, 11.365], [2.21, 10.425, 11.026], [1.318, 0.357, 6.639], [1.547, 7.996, 7.429], [1.479, 3.506, 10.183], [2.822, 7.503, 17.353], [1.062, 4.893, 10.92], [7.268, 7.373, 6.344], [4.265, 6.544, 7.026], [3.27, 1.406, 13.034], [5.257, 3.793, 7.037], [1.049, 0.831, 8.176], [5.275, 5.848, 11.728], [5.643, 7.14, 6.383], [7.098, 10.354, 6.108], [4.689, 2.452, 11.03], [3.839, 8.518, 10.545], [0.276, 7.023, 7.712], [8.438, 10.433, 10.894], [1.887, 5.939, 13.102], [0.218, 3.035, 9.311], [8.124, 0.929, 5.446], [9.981, 7.661, 11.051], [9.033, 2.978, 17.041], [0.41, 1.877, 24.123], [0.411, 7.132, 24.121], [5.663, 3.03, 24.545], [5.683, 10.395, 20.737], [2.507, 5.371, 16.668], [9.164, 8.282, 24.546], [9.162, 9.717, 23.017], [0.541, 0.76, 20.384], [9.229, 9.986, 20.867], [2.156, 8.28, 24.547], [7.41, 7.134, 24.126], [7.41, 0.628, 22.537], [3.91, 0.628, 22.535], [2.161, 4.466, 23.025], [5.661, 8.281, 24.554], [9.161, 5.84, 24.495], [9.06, 7.212, 20.383], [1.468, 9.696, 16.376], [5.506, 8.707, 17.081], [3.71, 9.087, 16.07], [2.042, 8.416, 19.062], [7.651, 0.793, 20.439], [3.74, 0.502, 16.33], [7.414, 3.354, 22.73], [3.911, 5.879, 22.54], [0.414, 5.871, 22.542], [5.017, 8.958, 14.572], [0.412, 3.345, 22.732], [3.91, 7.13, 24.126], [5.658, 0.59, 24.491], [2.16, 9.715, 23.016], [7.578, 4.964, 18.696], [0.411, 8.595, 22.723], [2.163, 5.838, 24.496], [5.662, 4.47, 23.02], [9.393, 7.112, 14.8], [3.72, 0.668, 20.473], [6.899, 6.785, 15.429], [5.66, 9.718, 23.022], [9.164, 4.468, 23.024], [7.434, 5.973, 20.48], [2.531, 8.039, 14.503], [9.129, 4.68, 20.855], [2.196, 3.382, 19.427], [9.404, 1.948, 20.188], [2.159, 3.027, 24.553], [7.105, 2.354, 19.304], [3.911, 3.353, 22.735], [5.835, 4.566, 20.75], [1.914, 4.605, 20.928], [5.724, 9.023, 18.991], [2.142, 1.952, 20.921], [9.16, 0.587, 24.49], [3.912, 8.602, 22.737], [0.41, 0.621, 22.538], [4.098, 2.271, 19.301], [8.896, 8.544, 17.065], [7.41, 5.88, 22.542], [0.419, 4.445, 18.866], [9.315, 8.676, 19.027], [9.161, 3.029, 24.55], [5.659, 5.839, 24.494], [5.743, 3.258, 16.832], [7.411, 1.884, 24.119], [0.423, 5.975, 20.347], [7.41, 8.602, 22.735], [2.159, 0.585, 24.488], [3.91, 1.88, 24.121], [9.043, 3.517, 18.916], [2.136, 9.9, 20.87], [0.332, 7.305, 18.566], [3.791, 9.673, 19.002], [7.18, 2.45, 15.275], [5.687, 2.497, 13.645], [7.984, 4.279, 14.913], [3.614, 5.712, 15.106], [2.003, 7.193, 20.505], [0.232, 8.133, 15.742], [7.055, 0.4, 15.517], [1.923, 1.343, 16.592], [9.353, 1.902, 14.534], [4.328, 6.749, 12.781], [10.27, 4.362, 13.348], [7.54, 9.925, 18.944], [1.756, 3.464, 16.2], [5.396, 8.807, 12.539], [6.174, 7.356, 19.806], [5.582, 3.831, 18.736], [10.206, 3.972, 15.444], [0.461, 9.794, 18.958], [7.951, 6.028, 13.615], [3.44, 4.67, 18.357], [0.704, 5.908, 16.102], [7.177, 8.702, 15.391], [1.29, 1.73, 18.579]]}, "structure_after_r2SCAN": {"cell_angstrom": [10.5, 10.5, 30.0], "elements": "O O O O O O Si O O O O Si O Si O O O O O O Si Si O O O Si O O Si Si O O Si O O O Si Si O O O Si O Si O Si O O O O O Si Si Si O O Si Si O Si O Si O Si O O O Si O O O Si O Hf Hf O O Hf O Hf Hf O O Hf O O Hf O O O O O Hf Hf Hf O O O O O O Hf O Hf O O O Hf O Hf O Hf Hf Hf O O Hf O O O O O O Hf O O O O O O O O Hf O O O Hf Hf O O Hf Hf O O O Pa O O O O Pa O Lu O O O O O Lu O Pa Lu O Lu O O Pa O", "tags": "011100101001001010101011100101000010110010110100011001110010010011011101122211221122222221111111222122221222111221111121211112221121122121222111111111111111111111111111", "positions_angstrom": [[5.513, 0.102, 5.759], [9.588, 0.719, 10.043], [9.961, 6.589, 12.296], [5.849, 7.077, 10.764], [1.048, 9.253, 6.523], [4.401, 6.578, 8.648], [4.339, 3.521, 9.911], [0.268, 1.223, 5.718], [5.32, 0.076, 12.095], [9.171, 1.807, 7.704], [7.974, 6.078, 5.59], [1.995, 1.055, 12.082], [6.774, 4.021, 6.568], [9.333, 6.546, 8.332], [8.977, 8.863, 10.95], [2.059, 8.61, 8.836], [9.866, 9.469, 14.509], [5.366, 3.629, 8.65], [9.496, 6.636, 9.894], [2.837, 3.448, 9.21], [4.958, 7.744, 9.572], [8.251, 4.642, 6.369], [4.301, 4.898, 10.777], [6.558, 5.034, 12.246], [7.289, 7.975, 13.267], [6.03, 10.327, 8.773], [4.247, 4.987, 6.605], [6.98, 10.489, 10.157], [10.263, 1.562, 8.857], [2.258, 8.942, 10.378], [8.074, 7.434, 7.777], [4.642, 2.486, 6.351], [9.298, 1.867, 6.084], [9.106, 3.44, 5.647], [8.634, 0.402, 12.449], [2.879, 0.58, 6.258], [4.856, 1.553, 12.429], [0.527, 5.294, 12.39], [4.71, 0.629, 8.233], [7.489, 8.835, 5.663], [0.806, 0.501, 13.008], [4.408, 0.924, 6.643], [1.054, 8.129, 11.091], [9.805, 0.333, 13.646], [7.22, 0.104, 7.72], [3.13, 6.355, 13.896], [5.75, 8.758, 8.536], [9.016, 5.047, 7.758], [2.831, 7.26, 6.702], [1.596, 2.429, 11.366], [2.267, 10.45, 10.903], [1.318, 0.357, 6.639], [1.547, 7.996, 7.429], [1.475, 3.49, 10.167], [2.894, 7.016, 17.35], [1.024, 4.875, 10.883], [7.268, 7.373, 6.344], [4.265, 6.544, 7.026], [3.294, 1.392, 12.966], [5.257, 3.793, 7.037], [1.049, 0.831, 8.176], [5.302, 5.755, 11.683], [5.643, 7.14, 6.383], [7.098, 10.354, 6.108], [4.728, 2.362, 10.963], [3.826, 8.44, 10.568], [0.276, 7.023, 7.712], [8.466, 10.407, 10.895], [1.898, 5.743, 13.083], [0.223, 3.038, 9.278], [8.124, 0.929, 5.446], [9.997, 7.638, 11.057], [8.999, 2.686, 16.987], [0.354, 1.481, 24.092], [0.354, 6.736, 24.091], [5.606, 2.634, 24.514], [5.62, 9.983, 20.717], [2.545, 4.994, 16.598], [9.108, 7.886, 24.515], [9.105, 9.321, 22.987], [0.487, 0.368, 20.377], [9.147, 9.592, 20.855], [2.099, 7.884, 24.517], [7.354, 6.737, 24.096], [7.353, 0.232, 22.506], [3.853, 0.232, 22.504], [2.104, 4.07, 22.994], [5.604, 7.885, 24.523], [9.104, 5.443, 24.464], [9.066, 6.799, 20.331], [1.528, 9.162, 16.677], [5.543, 8.414, 17.063], [3.715, 8.772, 16.108], [1.974, 8.062, 18.921], [7.596, 0.415, 20.419], [3.542, 0.196, 16.203], [7.357, 2.958, 22.699], [3.854, 5.483, 22.509], [0.357, 5.475, 22.511], [5.036, 8.749, 14.595], [0.356, 2.949, 22.702], [3.853, 6.734, 24.095], [5.601, 0.194, 24.461], [2.103, 9.319, 22.986], [7.53, 4.575, 18.681], [0.354, 8.199, 22.692], [2.107, 5.442, 24.465], [5.606, 4.074, 22.99], [9.308, 6.871, 14.874], [3.656, 0.274, 20.444], [6.812, 6.442, 15.35], [5.604, 9.322, 22.991], [9.108, 4.072, 22.993], [7.419, 5.577, 20.461], [2.574, 7.719, 14.592], [9.08, 4.267, 20.821], [2.151, 2.985, 19.381], [9.356, 1.535, 20.119], [2.102, 2.631, 24.522], [7.06, 1.993, 19.307], [3.854, 2.957, 22.705], [5.802, 4.206, 20.715], [1.869, 4.214, 20.882], [5.68, 8.651, 18.998], [2.08, 1.562, 20.886], [9.103, 0.191, 24.459], [3.855, 8.205, 22.706], [0.353, 0.225, 22.507], [4.091, 1.919, 19.366], [8.88, 8.298, 17.032], [7.353, 5.484, 22.511], [0.371, 4.066, 18.826], [9.237, 8.314, 19.013], [9.104, 2.633, 24.519], [5.602, 5.443, 24.464], [5.832, 2.82, 16.827], [7.354, 1.488, 24.088], [0.398, 5.584, 20.304], [7.353, 8.206, 22.704], [2.103, 0.189, 24.458], [3.853, 1.484, 24.09], [8.998, 3.136, 18.888], [2.09, 9.505, 20.828], [0.254, 6.974, 18.385], [3.74, 9.304, 18.914], [7.227, 2.109, 15.226], [5.8, 2.234, 13.546], [7.996, 3.921, 14.82], [3.647, 5.319, 15.016], [1.914, 6.834, 20.377], [0.232, 7.749, 15.836], [7.165, 0.107, 15.441], [1.68, 0.94, 16.5], [9.57, 1.621, 14.605], [4.35, 6.586, 12.786], [10.153, 4.318, 13.289], [7.476, 9.569, 18.917], [1.705, 3.089, 16.171], [5.442, 8.632, 12.573], [6.198, 6.976, 19.737], [5.544, 3.441, 18.716], [10.211, 3.675, 15.385], [0.361, 9.421, 18.976], [7.99, 5.727, 13.608], [3.417, 4.216, 18.28], [0.771, 5.555, 15.976], [7.176, 8.353, 15.412], [1.245, 1.333, 18.54]]}, "run_times": ["melt and quench of 2 cells with the learned potential PET-MAD, 64 runs (168 atoms): 2,762 to 5,632 s each on 4 vCPUs (AMD EPYC, Intel Xeon).", "r²SCAN relaxation, 128 runs (168 atoms): 359 to 2,607 s each on 16 vCPUs (AMD EPYC, Intel Xeon).", "HSE06 single point, 4 runs (168 atoms): 468 to 1,078 s each on 16 vCPUs (AMD EPYC, Intel Xeon)."]}